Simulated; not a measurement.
{"formula": "Ni8GeSi7", "space_group": "P-1", "property": "dilute substitutional solute", "of": {"solute": "Cr"}, "method": {"name": "r²SCAN supercell, relaxed in a fixed cell and corrected for its strain", "program": "dft", "known_error": "In pure non-magnetic metals, plain r²SCAN missed 22 measured heats of solution by 0.13 eV on average and up to 0.5, 32 changes of volume by 0.6 Å³ and up to 3.8, with transition metals' the worst, and 18 bindings with a vacancy by 0.07 eV and up to 0.2, and all three heats at saturation were 0.3 to 0.7 eV too high; no compound was checked."}, "notes": ["One atom of Cr took the place of one of Ni or Ge or Si in a supercell of 64 atoms that repeats every 8.7 Å, and the atoms were relaxed in the fixed cell. Each of 16 unlike sites was calculated.", "An element's sites are numbered in the order in which the structure lists them."], "structure": {"cell": {"a": 7.595, "b": 7.601, "c": 8.454, "alpha": 114.23, "beta": 114.23, "gamma": 94.96}, "sites": [["Ni", "2i", 0.0291, 0.3311, 0.3689], ["Ni", "2i", 0.0925, 0.2785, 0.8823], ["Ni", "2i", 0.164, 0.9787, 0.6308], ["Ni", "2i", 0.2211, 0.9097, 0.1235], ["Ni", "2i", 0.2841, 0.593, 0.8788], ["Ni", "2i", 0.343, 0.5288, 0.375], ["Ni", "2i", 0.4124, 0.2215, 0.1267], ["Ni", "2i", 0.4712, 0.161, 0.625], ["Ge", "2i", 0.0529, 0.6401, 0.3746], ["Si", "2i", 0.1126, 0.1919, 0.1249], ["Si", "2i", 0.1389, 0.0536, 0.3737], ["Si", "2i", 0.1954, 0.611, 0.1238], ["Si", "2i", 0.3077, 0.8912, 0.8758], ["Si", "2i", 0.3594, 0.4432, 0.6238], ["Si", "2i", 0.3886, 0.3074, 0.8754], ["Si", "2i", 0.447, 0.8625, 0.6262]], "relaxed_in": "r²SCAN", "starting_structure": "an ordered model of a disordered alloy, made by putting other elements into a structure from the Materials Project or the Crystallography Open Database and relaxing it with the learned potential PET-OMat"}, "values": {"replaces": "Ni", "site": ["Ni", "2i", 0.0291, 0.3311, 0.3689], "heat_of_solution_from_its_element_eV": 0.66, "chemical_potential_of_the_replaced_atom_for_that_heat_from_its_element_eV": -0.64, "heat_of_solution_at_saturation_eV": 0.98, "change_of_volume_Å3_per_solute_atom": 3.4, "solute_moment_μB": 1.8}, "ground_state": {"method": "r²SCAN", "program": "dft", "energy_above_hull_meV_per_atom": 12, "magnetic_order": "none"}, "notes_on_the_results": {"notes": ["Its heat of solution on Ni1 is 0.66 eV, counted from antiferromagnetic bcc Cr (space group Im-3m). That is for the growth of the host that favours the solute most, with a chemical potential, counted from the element at 0 K, of −0.64 eV for Ni, in equilibrium with solid Ni₂Si from the Materials Project and solid NiSi from the Materials Project. The heat would be 0.66 eV on Ni6, 0.66 eV on Ni3, 0.66 eV on Ni8, 0.67 eV on Ni4, 0.68 eV on Ni7, 0.69 eV on Ni2, 0.70 eV on Ni5, 1.22 eV on Ge, 1.33 eV on Si7, 1.35 eV on Si2, 1.40 eV on Si5, 1.40 eV on Si3, 1.44 eV on Si4, 1.50 eV on Si6 and 1.54 eV on Si1, in the growth that favours each. At saturation the heat on Ni1 is 0.98 eV, with chemical potentials, counted from the elements at 0 K, of −0.33 eV for Cr and −0.64 eV for Ni, in equilibrium with solid Ni₂Si from the Materials Project and solid CrNiSi from the Materials Project. The higher the heat at saturation, the less dissolves. r²SCAN puts the magnetic metal Cr too low in energy beside many of its compounds, so a heat that is counted from it may be some tenths of an eV too high, above all where the solute loses its moment.", "With the Cr on Ni1, relaxing moves the nearest atoms: 4 Si by 0.02 Å outwards on average; 2 Ge by 0.06 Å outwards; 2 Ni by 0.01 Å outwards. The Cr ends 0.08 Å off the site, and as nearest neighbours has 4 Si at 2.34 to 2.43 Å, 2 Ge at 2.35 to 2.45 Å and 4 Ni at 2.65 to 2.81 Å. By the cell's stress and the host's bulk modulus, each atom of Cr would swell the crystal by 3.4 Å³, or 29% of a mean atom's volume. The Cr has a moment of 1.78 μB. A real solute's may fluctuate or be screened, which this calculation can't show, and its size and heat depend on it. The cell has a net moment of 1.98 μB, along the solute's.", "On Ni6 the Cr would change the volume by +3.7 Å³, has a moment of 1.80 μB, and has 5 Si at 2.32 to 2.45 Å, 1 Ge at 2.43 Å and 4 Ni at 2.64 to 2.71 Å. On Ni3 it would change the volume by +3.6 Å³, has a moment of 1.76 μB, and has 5 Si at 2.32 to 2.44 Å, 1 Ge at 2.40 Å and 4 Ni at 2.63 to 2.74 Å. On Ni8 it would change the volume by +3.5 Å³, has a moment of 1.65 μB, and has 6 Si at 2.31 to 2.43 Å and 4 Ni at 2.63 to 2.74 Å. On Ni4 it would change the volume by +3.5 Å³, has a moment of 1.61 μB, and has 6 Si at 2.31 to 2.43 Å and 4 Ni at 2.64 to 2.74 Å. On Ge it would change the volume by +0.1 Å³, has a moment of 3.23 μB, and has 6 Ni at 2.42 to 2.62 Å and 2 Si at 2.67 Å. On Si7 it would change the volume by +2.6 Å³, has a moment of 3.24 μB, and has 6 Ni at 2.41 to 2.66 Å, 1 Ge at 2.69 Å and 1 Si at 2.69 Å.", "No site between the atoms was calculated. Each cell was relaxed again after the Cr had been pushed 0.3 Å off its place, so that no symmetry could hold it. That gained no more than 0.02 eV. A lower form may still have been missed. Zero-point motion and the entropy of vibrations are left out."]}, "run_times": {"this_property": ["Choice of a supercell: 3 s on 16 vCPUs (AMD EPYC).", "r²SCAN single point, 22 runs: from 2.1 min (64 atoms, 3×3×3 k-mesh, spin-polarised) to 14 min (64 atoms, 200 k-points, spin-polarised) on 16 vCPUs (AMD EPYC), summing to 92 min.", "r²SCAN single point, 13 runs (64 atoms, 200 k-points, spin-polarised): 7.2 to 12 min each on 32 vCPUs, summing to 1.9 h.", "r²SCAN relaxation in a fixed cell, 64 runs (64 atoms, 3×3×3 k-mesh): from 71 s (4 steps) to 7.9 min (spin-polarised, 7 steps) on 16 vCPUs, summing to 3.4 h.", "Together these used 139 vCPU-hours.", "Its runs, timed or not, include those on the perfect crystal, but not any shared ones behind its elements' energies and its competing phases."]}}